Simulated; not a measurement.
{"formula": "MnAs2", "space_group": "Pnnm", "property": "altermagnetism and spin splitting", "method": {"name": "r²SCAN", "program": "dft", "known_error": "Its classing of a given order agreed with a second analysis for all 137 antiferromagnets in our tests, so it is as sure as the calculated order and structure."}, "notes": ["These values belong to the calculated collinear order, which may well not be the real one, and another order would have others.", "The remaining notes are on the crystal's structure and ground state.", "r²SCAN can give a metal moments that are too large, or that the real one lacks, and can choose the wrong order.", "r²SCAN's large moments on Mn made several metals' volumes over 5% too large in our tests."], "caution": "The crystal's structure or ground state is in some doubt; see the notes after the results.", "values": {"is_altermagnet": false, "largest_spin_moment_within_a_sphere_μB": 3.26, "best_other_order_less_best_altermagnet_meV_per_magnetic_atom": -93}, "structure": {"cell": {"a": 5.108, "b": 6.181, "c": 3.516}, "sites": [["Mn", "2a", 0, 0, 0], ["As", "4g", 0.1834, 0.3756, 0]], "relaxed_in": "r²SCAN", "starting_structure": "a calculated one from the Open Quantum Materials Database"}, "ground_state": {"method": "r²SCAN", "program": "dft", "energy_above_hull_meV_per_atom": 21, "magnetic_order": "antiferromagnetic"}, "notes_on_the_results": {"notes": ["In the calculated order, spins are parallel out to 3.52 Å, and opposed in half of the Mn–Mn pairs at 4.38 Å and in all at 5.11 Å. The real crystal's pattern can be another.", "It isn't an altermagnet, since a translation takes one spin's atoms to the other's, which makes the two spins' bands the same at every k-point. Of the orders that were searched, the best altermagnet lies 93 meV per Mn higher. That compares the best order of each sort on the structure and k-points of the search's rougher runs, and so leaves out what each gains by relaxing.", "The remaining notes are on the crystal's structure and ground state.", "The crystal's relaxation moved far from the starting structure.", "In its magnetic order, a distortion strains the crystal by up to 0.3%, which is averaged out in the structure that is given."]}}